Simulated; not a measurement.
{"formula": "Nb2Cr3Ru", "space_group": "P6_3/mmc", "property": "a calculation that gave no result", "of": {"calculation": "magnetocrystalline anisotropy", "settings": {"functional": "r2SCAN", "self-consistent": false}}, "method": {"name": "magnetocrystalline anisotropy, for the crystal as relaxed in r²SCAN", "program": "dft"}, "notes": ["The remaining notes are on the crystal's structure and ground state.", "r²SCAN puts the magnetic metals Cr, Fe and Co too low in energy beside many of their compounds, so one that has been made can seem unstable, most of all where that element is among its competing phases.", "r²SCAN can give a metal moments that are too large, or that the real one lacks, and can choose the wrong order."], "caution": "The crystal's structure or ground state is in some doubt; see the notes after the results.", "structure": {"cell": {"a": 4.933, "c": 8.264}, "sites": [["Nb", "4f", "1/3", "2/3", 0.0615], ["Cr", "6h", 0.827, 0.654, 0.25], ["Ru", "2a", 0, 0, 0]], "relaxed_in": "r²SCAN", "starting_structure": "a calculated one from the Alexandria database"}, "ground_state": {"method": "r²SCAN", "program": "dft", "energy_above_hull_meV_per_atom": 180, "magnetic_order": "antiferromagnetic"}, "notes_on_the_results": {"notes": ["The anisotropy is not settled, since the spins' response to spin–orbit coupling comes out unstable. An unstable response may be the method's fault, or the calculated collinear order may be no minimum.", "The remaining notes are on the crystal's structure and ground state.", "In its magnetic order, a distortion strains the crystal by up to 1.1% and shifts atoms by up to 0.05 Å, which is averaged out in the structure that is given."]}, "run_times": {"this_calculation": ["r²SCAN single point with force-theorem magnetic anisotropy, stopped by an error, 3 runs (24 atoms, 128 k-points, spin-polarised): 3.0 to 6.7 min each on 16 vCPUs (AMD EPYC), summing to 13 min."]}}